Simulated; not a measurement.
{"formula": "PH4Br", "space_group": "P4/nmm", "property": "relaxed structure and formation energy", "method": {"name": "r²SCAN+rVV10", "program": "dft", "known_error": "On molecular and organic crystals with hydrogen in our tests, none with a Hubbard U, it put 14 formation energies 0.1 eV per atom below their measured enthalpies, and made volumes 5% too small, on average. Its competing phases and elements may have used any of our builds. Put on one zero, their energies agreed within 0.13 meV per atom in nine of ten, but about one magnetic run in fifty ended in another state."}, "notes": ["A learned potential took the relaxation's first steps, and DFT finished it. No distortion of lower symmetry was looked for, except any that an order of spins or orbitals brings, so the crystal may be unstable against one.", "The hull is built from a list of measured and predicted phases of these elements, in the same method. Most of those were relaxed by a learned potential and then loosely by DFT, which in a few left the potential's cell as it was.", "The formation energy leaves out zero-point energy, which matters with so much hydrogen.", "The cohesive energy is relative to free atoms, and not to free molecules.", "Our list of phases has no other structure of this formula, so none was compared.", "In a crystal of molecules, the gap in r²SCAN+rVV10 was typically 35 to 45% narrower than by G₀W₀ in our tests."], "structure": {"origin_choice": 2, "cell": {"a": 5.921, "c": 4.353}, "sites": [["P", "2a", 0.75, 0.25, 0], ["H", "8i", 0.25, 0.5579, 0.1895], ["Br", "2c", 0.25, 0.25, 0.6145]], "relaxed_in": "r²SCAN+rVV10", "before_relaxation": {"source": "a calculated one from the Materials Project", "space_group": "P4/nmm", "origin_choice": 2, "cell": {"a": 6.005, "c": 4.372}, "sites": [["P", "2a", 0.75, 0.25, 0], ["H", "8i", 0.25, 0.5608, 0.1877], ["Br", "2c", 0.25, 0.25, 0.6113]]}}, "values": {"formation_energy_eV_per_atom": -0.229, "energy_above_hull_meV_per_atom": 0, "cohesive_energy_eV_per_atom": 2.62, "band_gap_eV": 4.59, "gap_is_direct": false, "least_direct_gap_eV": 4.69, "density_g_per_cm3": 2.5, "volume_Å3_per_atom": 12.72, "magnetic_order": "none", "dimensions_of_bonding": 0, "is_polar": false, "nearest_neighbours_Å": {"P–H": 1.41, "H–Br": 2.6}, "neighbours": {"P": "4 H at 1.41 Å", "H": "1 P at 1.41 Å", "Br": "4 H at 2.60 Å"}, "lowest_mixture_of_other_formulas": [{"formula": "PH3", "space_group": "Pnma", "share_of_atoms": 0.667, "formation_energy_eV_per_atom": -0.027, "structure_is_from": "our own calculations"}, {"formula": "HBr", "space_group": "Cmc2_1", "share_of_atoms": 0.333, "formation_energy_eV_per_atom": -0.264, "structure_is_from": "the Materials Project"}], "energy_above_that_mixture_meV_per_atom": -123}, "measured": ["Measured: density 2.37 g/cm³ (tetragonal, powder, X-ray density).", "Measured: density 2.292 g/cm³ (288 K, buoyancy).", "Measured: formation enthalpy -127.6 kJ/mol (298 K).", "Measured: formation enthalpy -29.5 kcal/mol (298 K, reaction and dissociation heats)."], "notes_on_the_results": {"notes": ["The strongest bonds, judged by their lengths, form separate PH₄ groups and single Br atoms, and the shortest contact between those is H–H at 2.58 Å. That joins two of one kind of part, and not parts of different kinds. Between atoms other than H it is P–Br at 3.40 Å.", "The formation energy is relative to black P (measured enthalpies usually start from red P or else from white P, which lies higher), H₂ molecules and solid Br₂.", "The relaxed crystal is itself among the listed phases, one from the Materials Project, and the Materials Project or the COD lists a sample in its space group.", "No moments survive from a start with parallel spins.", "The band gap is indirect, from Γ to A. The least direct gap lies at A."]}, "run_times": {"relaxation_and_ground_state": ["r²SCAN+rVV10 single point (12 atoms, 54 k-points, spin-polarised): 4 s on 4 vCPUs (Intel Xeon 6975P-C).", "r²SCAN+rVV10 relaxation, 2 runs (12 atoms): 6 s (250 k-points, 2 steps) and 13 s (54 k-points, 8 steps) on 4 vCPUs (AMD EPYC).", "r²SCAN+rVV10 single point with band energies, 2 runs (12 atoms, 54 k-points): 5 s (bands at 66 k-points) and 6 s (bands at 6 k-points) on 4 vCPUs.", "Together these used 2.3 vCPU-minutes."]}}